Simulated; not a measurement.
{"formula": "YbOCl", "space_group": "R-3m", "property": "lattice thermal conductivity", "of": {"temperature_K": 600}, "method": {"name": "the phonons' Boltzmann equation with three-phonon, four-phonon and isotope scattering but none by spins, and wave-like tunnelling between branches, on forces from r²SCAN+rVV10", "program": "The DFT code, phono3py 4.13 and FourPhonon 1.3, with our own scripts for the force constants", "known_error": "In our test of r²SCAN+rVV10 near 300 K on 14 crystals of layers or chains, and none of molecules, it was typically a factor of 1.4 from the measured value, and mostly too high. None of those was a metal or a magnet, or held hydrogen."}, "notes": ["The crystal is taken as perfectly ordered, and any mixing of its elements on one kind of site, as in a solid solution, would usually lower the conductivity, and greatly if their masses differ widely.", "The conductivity is a mean over directions, for the perfect lattice as it is at 0 K, whether or not that survives to this temperature.", "The force constants were fitted to the forces in 124 randomly displaced supercells, with Born charges found by perturbation theory with PBEsol+U, on the crystal as relaxed in that, with a U of 5.4 eV on Yb.", "Across weak bonds the value is the least sure: in three layered crystals, other random supercells moved it by 11 to 24%, and the ratio of the best direction to the worst by up to 37%.", "The forces are those of the ferromagnetic state that was calculated, at 0 K. Heat that the spins carry is left out, and so is their scattering of phonons. That scattering would lower the lattice's part, above all where the spins are disordered. In our test at 300 K, MnF₂, MnO and MnTe, and NiO and Fe₂O₃ with a U, came out at 0.7 to 1.4 times their measured conductivities, but Cr₂O₃ at 3.4 times.", "The strongest bonds set the cubic forces' share, which says little of a loosely held atom.", "The carriers' medians are weighted by the heat that each mode carries, and that of the free path needn't be the product of the other two. These medians follow whichever modes still carry the heat, so more scattering can raise them.", "The carriers' speed along a direction is only its part that way, and the figures that name no direction are of the mean.", "Branches are counted from the lowest at each wavevector.", "The phonons' mesh has 2,025 wavevectors, and a listed mode's share of the heat is that of all its equivalent wavevectors together. The modes nearest Γ also stand for the longer waves that the mesh misses, so their shares, and those of the lowest frequencies, depend on the mesh.", "Tunnelling between branches is in the conductivity, and is left out of the shares of the heat and of the medians.", "The grains' walls are taken to scatter every phonon. The values by axis within one grain include tunnelling.", "The heat capacity and the diffusivity too are the vibrations' alone.", "Wavevectors q are in the reciprocal axes of the conventional cell.", "The values leave out spin–orbit coupling.", "The remaining notes are on the crystal's structure and ground state.", "r²SCAN binds trivalent Yb too weakly, by about 0.6 eV for each Yb atom beyond its usual error, and divalent YbCl₂ by 0.4, in our tests against measurement. It also puts Yb's filled 4f levels too high, which narrows the gap of a compound of divalent Yb or closes it.", "Beside the open 4f shell of trivalent Ce, Eu or Yb, the gap in r²SCAN+rVV10 usually opens at the 4f levels, and was 4 to 8 times too narrow in our tests on five oxides.", "r²SCAN+rVV10 can choose the wrong magnetic order, or give one to a crystal that really has none."], "caution": "Some of these results are doubtful; see the notes after them.", "structure": {"cell": {"a": 3.71, "c": 27.546}, "sites": [["Yb", "6c", 0, 0, 0.1157], ["O", "6c", 0, 0, 0.1968], ["Cl", "6c", 0, 0, 0.3872]], "relaxed_in": "r²SCAN+rVV10", "starting_structure": "a calculated one from the Materials Project"}, "values": {"conductivity_W_per_m_K": 6.0, "conductivity_by_axis_W_per_m_K": {"a": 8.6, "b": 8.6, "c": 0.79}, "isotopically_pure_conductivity_W_per_m_K": 6.1, "conductivity_in_100_nm_grains_W_per_m_K": 4.4, "conductivity_by_axis_within_one_100_nm_grain_W_per_m_K": {"a": 6.4, "b": 6.4, "c": 0.4}, "frequency_below_which_heat_is_carried_in_100_nm_grains_cm-1": {"50%": 79, "90%": 141}, "percent_of_heat_by_the_lowest_three_branches_in_100_nm_grains": 77, "lattice_thermal_diffusivity_mm2_per_s": 2.8, "isochoric_heat_capacity_MJ_per_m3_K": 2.18, "heat_carriers": {"median_free_path_nm": 22, "median_speed_km_per_s": 2.4, "median_lifetime_ps": 8.8, "percent_of_heat_capacity_that_carries_half_the_heat": 2.9}, "heat_carriers_along_the_best_direction": {"median_speed_km_per_s": 2.0, "median_lifetime_ps": 8.5, "percent_of_heat_capacity_that_carries_half_the_heat": 2.1}, "heat_carriers_along_the_worst_direction": {"median_speed_km_per_s": 1.5, "median_lifetime_ps": 64, "percent_of_heat_capacity_that_carries_half_the_heat": 0.04}, "frequency_below_which_heat_is_carried_cm-1": {"50%": 64, "90%": 131}, "percent_of_heat_by_frequency_cm-1": {"0 to 20": 8, "20 to 40": 26, "40 to 60": 10, "60 to 80": 19, "80 to 100": 13, "100 to 120": 8, "120 to 140": 8, "140 to 160": 3, "over 160": 5}, "percent_of_heat_by_branch": {"1": 23, "2": 28, "3": 32, "4": 6, "5": 6, "6": 2, "7 to 18": 4}, "modes_that_carry_the_most_heat": [{"branch": 3, "at": "q = (0, 1/15, 1/3)", "equivalent_wavevectors": 6, "frequency_cm-1": 32, "speed_km_per_s": 4.5, "lifetime_ps": 46, "percent_of_heat": 3.0}, {"branch": 3, "at": "q = (1/15, 0, 0)", "equivalent_wavevectors": 6, "frequency_cm-1": 32, "speed_km_per_s": 4.5, "lifetime_ps": 34, "percent_of_heat": 2.9}, {"branch": 3, "at": "q = (0, 1/15, 2/3)", "equivalent_wavevectors": 6, "frequency_cm-1": 33, "speed_km_per_s": 4.2, "lifetime_ps": 48, "percent_of_heat": 2.1}, {"branch": 3, "at": "q = (1/15, 0, 1/3)", "equivalent_wavevectors": 6, "frequency_cm-1": 32, "speed_km_per_s": 4.4, "lifetime_ps": 27, "percent_of_heat": 1.8}, {"branch": 3, "at": "q = (0, 0, 1/3)", "equivalent_wavevectors": 2, "frequency_cm-1": 10, "speed_km_per_s": 2.4, "lifetime_ps": 400, "percent_of_heat": 1.6}, {"branch": 2, "at": "q = (1/15, 0, 0)", "equivalent_wavevectors": 6, "frequency_cm-1": 18, "speed_km_per_s": 2.6, "lifetime_ps": 41, "percent_of_heat": 1.1}, {"branch": 3, "at": "q = (0, 1/15, 1)", "equivalent_wavevectors": 6, "frequency_cm-1": 34, "speed_km_per_s": 3.9, "lifetime_ps": 33, "percent_of_heat": 1.1}, {"branch": 2, "at": "q = (1/15, 0, 1/3)", "equivalent_wavevectors": 6, "frequency_cm-1": 18, "speed_km_per_s": 2.5, "lifetime_ps": 52, "percent_of_heat": 1.1}], "heat_capacity_weighted_anharmonic_linewidth_percent_of_frequency": 2.4, "cubic_forces_at_classical_thermal_displacements_percent_of_harmonic": 22, "four_phonon_percent_of_heat_carrying_phonons_scattering": 8, "tunnelling_percent_of_conductivity": 2}, "ground_state": {"method": "r²SCAN+rVV10", "program": "dft", "energy_above_hull_meV_per_atom": 0, "magnetic_order": "ferromagnetic", "kind_of_order_is_decided_in_this_method": false}, "notes_on_the_results": {"notes": ["The conductivity would be 9% higher without four-phonon scattering, and 4% lower in the relaxation-time approximation.", "Our own correction for the longest sound waves, which phono3py's mesh samples poorly, gives 6% of the conductivity.", "By the fitted force constants, the lowest optical mode at Γ is 87 cm⁻¹, moving the atoms mostly perpendicular to c, with 78% of its kinetic energy on Yb and 20% on Cl; and the lowest mode of the waves that double the cell, at q = (0, 0, 3/2), is 14 cm⁻¹, moving the atoms mostly perpendicular to c, with 78% of its kinetic energy on Yb and 15% on Cl. Under 40 cm⁻¹ the fit can be off by tens of cm⁻¹, and can hide a weak instability. A mode can be low because its atoms are heavy, so these shares needn't show which atom is held most loosely.", "A separate calculation of its harmonic spectrum, by frozen waves, found no imaginary mode at its own wavevectors.", "The remaining notes are on the crystal's structure and ground state.", "Only estimates put some other structures of this formula higher, so one may still be lower. They rest partly on a stored DFT result in the DFT code's r²SCAN, shifted by a fit to the scale of the DFT code's r²SCAN+rVV10, and partly on a structure that a learned potential relaxed, and DFT didn't.", "The magnetic order is undecided, since the lowest states are too close to rank with confidence.", "The gap depends on the order: in r²SCAN+rVV10 and on the same k-points, another state, with opposed spins and no net moment, has a gap that is 0.08 eV wider."]}, "run_times": {"this_property": ["Drawing of randomly displaced supercells: 1 s on 4 vCPUs (AMD EPYC).", "r²SCAN+rVV10 single point, 128 runs (spin-polarised): from 10 s (18 atoms, 18 k-points) to 77 s (30 atoms, 36 k-points) on 16 vCPUs (AMD EPYC), summing to 49 min.", "PBEsol+U single point, 4 runs (6 atoms, spin-polarised): from 5 s (64 k-points, light settings) to 8 s (100 k-points) on 4 vCPUs (AMD EPYC), summing to 25 s.", "PBEsol+U search for the lowest filling of the orbitals, 2 runs (6 atoms, 25 k-points, spin-polarised, light settings): 4 to 16 s each on 4 vCPUs (AMD EPYC).", "PBEsol+U relaxation, 2 runs (6 atoms, spin-polarised): 31 s (432 k-points, 2 steps) and 68 s (100 k-points, 15 steps) on 4 vCPUs (AMD EPYC).", "PBEsol+U single point with band energies, 2 runs (6 atoms, 432 k-points, spin-polarised): 15 s (bands at 15 k-points) and 21 s (bands at 83 k-points) on 4 vCPUs (AMD EPYC).", "PBEsol+U DFPT permittivity and Born charges with their ground state (6 atoms, 169 k-points, spin-polarised): 74 s on 16 vCPUs (AMD EPYC).", "phono3py and FourPhonon, phonon Boltzmann transport with three-phonon scattering and randomly sampled four-phonon processes, after a fit of force constants to given forces (6 atoms, 2,025 three-phonon q-points): 2.7 min on 16 vCPUs (AMD EPYC).", "Together these used 14 vCPU-hours."]}}